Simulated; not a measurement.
{"formula": "Sr2AgGa", "space_group": "P4/mmm", "property": "relaxed structure and formation energy", "method": {"name": "r²SCAN", "program": "dft", "known_error": "On alloys and other crystals with few anions or none in our tests, it missed measured formation enthalpies by 0.05 eV per atom and volumes by 1.5% on average. Its competing phases and elements may have used any of our builds. Put on one zero, their energies agreed within 0.13 meV per atom in nine of ten, but about one magnetic run in fifty ended in another state."}, "notes": ["A learned potential took the relaxation's first steps, and DFT finished it. No distortion of lower symmetry was looked for, except any that an order of spins or orbitals brings, so the crystal may be unstable against one.", "The hull is built from a list of measured and predicted phases of these elements, in the same method. Most of those were relaxed by a learned potential and then loosely by DFT, which in a few left the potential's cell as it was.", "In our tests the cohesive energies of 22 transition metals missed by 0.4 eV per atom on average, and a compound carries its elements' errors in proportion.", "The states at the Fermi level are averaged over about 0.1 eV.", "The formation energy is relative to fcc Sr (ferromagnetic in r²SCAN, unlike the real metal; the moments lower that metal by about 8 meV per Sr atom), fcc Ag and α-Ga.", "Our list of phases has no other structure of this formula, so none was compared."], "structure": {"cell": {"a": 3.86, "c": 7.912}, "sites": [["Sr", "2g", 0, 0, 0.2547], ["Ag", "1c", 0.5, 0.5, 0], ["Ga", "1d", 0.5, 0.5, 0.5]], "relaxed_in": "r²SCAN", "before_relaxation": {"source": "a calculated one from the Alexandria database", "space_group": "P4/mmm", "cell": {"a": 3.944, "c": 7.705}, "sites": [["Sr", "2g", 0, 0, 0.2558], ["Ag", "1c", 0.5, 0.5, 0], ["Ga", "1d", 0.5, 0.5, 0.5]]}}, "values": {"formation_energy_eV_per_atom": -0.303, "energy_above_hull_meV_per_atom": 92, "cohesive_energy_eV_per_atom": 2.63, "band_gap_eV": 0.0, "states_at_fermi_level_per_eV_per_atom": 0.7, "unenhanced_sommerfeld_coefficient_mJ_per_K2_per_mol_of_atoms": 1.65, "density_g_per_cm3": 4.97, "volume_Å3_per_atom": 29.47, "magnetic_order": "none", "dimensions_of_bonding": 3, "is_polar": false, "nearest_neighbours_Å": {"Sr–Ga": 3.35, "Sr–Ag": 3.39}, "neighbours": {"Sr": "4 Ga at 3.35 Å, 4 Ag at 3.39 Å and 5 Sr (4 at 3.86 and 1 at 3.88 Å)", "Ag": "8 Sr at 3.39 Å", "Ga": "8 Sr at 3.35 Å [cube]"}, "shortest_distances_of_other_pairs_Å": {"Ag–Ag": 3.86, "Ga–Ga": 3.86, "Ag–Ga": 3.96}, "lowest_mixture_of_other_formulas": [{"formula": "SrAg", "space_group": "Pnma", "share_of_atoms": 0.5, "formation_energy_eV_per_atom": -0.289, "structure_is_from": "the Materials Project"}, {"formula": "Sr8Ga7", "space_group": "P2_13", "share_of_atoms": 0.417, "formation_energy_eV_per_atom": -0.481, "structure_is_from": "the Materials Project"}, {"formula": "SrGa2", "space_group": "P6/mmm", "share_of_atoms": 0.083, "formation_energy_eV_per_atom": -0.602, "structure_is_from": "the Materials Project"}], "energy_above_that_mixture_meV_per_atom": 92}, "notes_on_the_results": {"notes": ["No lower state came from starting with parallel or opposed spins. The first, coarse run had moments, which died in the relaxation."]}, "run_times": {"relaxation_and_ground_state": ["The learned potential PET-MAD, first guess at the structure, which DFT may not use (4 atoms): 13 s on 4 vCPUs (AMD EPYC).", "r²SCAN single point, 10 runs: from 7 s (4 atoms, 294 k-points, light settings) to 37 s (8 atoms, 150 k-points, spin-polarised, light settings) on 4 vCPUs (Intel Xeon), summing to 2.8 min.", "r²SCAN relaxation, 2 runs (4 atoms, 300 k-points, spin-polarised, 6 steps): 23 to 25 s each on 4 vCPUs (Intel Xeon).", "r²SCAN relaxation (4 atoms, 1,800 k-points, 6 steps): 22 s on 16 vCPUs (Intel Xeon).", "r²SCAN single point with band energies (4 atoms, 384 k-points, bands at 175 k-points): 17 s on 4 vCPUs (Intel Xeon).", "Together these used 22 vCPU-minutes."]}}